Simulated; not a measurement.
{"property": "binding energies and charge levels of a defect pair", "host": "silicon", "formula": "Si", "space_group": "Fd-3m", "defect": "P on a site of Si next to an interstitial Si", "symbol": "P_Si–Si_i", "method": "The defects' values and the gaps are calculated by DFT, and not measured. The main ones are the hybrid HSE06's, with r²SCAN's beside them where those were obtained. The program is the DFT code, a plane-wave PAW code, at 420 eV, with one mean-value k-point in each supercell. In every functional the cell is held at r²SCAN's lattice, and the host's sites and the distances between them are r²SCAN's. At each charge r²SCAN relaxed many starts in the small cell (sites, bonds made or broken, spins and random moves), and the best of those in the main cell. HSE06 then relaxed the best few at the charges that might be stable, with further starts where a carrier might settle on one atom. In the main cell the lowest states' energies add r²SCAN's change from that k-point to a 2×2×2 mesh. Charged cells have Kumagai and Oba's correction (Phys. Rev. B 89, 195205), by our own code, with the static permittivity. Band edges are the perfect crystal's in the same functional, a hybrid's from a coarse mesh plus r²SCAN's change to a fine one, and they aren't shifted to the measured gap. As a check of the size, r²SCAN's lowest structures were relaxed again in the large cell. There is no spin–orbit coupling, dispersion term or vibrational energy. Each run's spin is collinear and fixed. Open shells with no net spin were tried only on dangling bonds in a covalent crystal, or where some moments had turned over by themselves. Holes on separate anions were mostly tried only with parallel spins, so their net spin is undecided.", "known_error": "Against 60 measured levels of pairs, most of them in Si and none a deep one in an oxide, this method's HSE06 missed by 0.09 eV on average and by at most 0.42, so close levels or spins may be in the wrong order, and 14 of the 60 came out metastable or at or beyond a band's edge. Against 18 measured binding energies HSE06 missed by 0.21 eV on average and by at most 0.74, nearly always binding too strongly. Other functionals' values weren't checked against measurements. Levels in wide-gap oxides and nitrides are probably less sure, since they move with the share of exact exchange. The large cell moved about 95% of r²SCAN's levels and bindings by 0.09 eV or less, though it tends to move a layered host's further. Searching 61 defects again, with three times the random moves, found a lower state in HSE06 for 5 of them, by 0.2 to 0.5 eV, and at 7 of 183 stable charges.", "definitions": "The two parts are nearest neighbours of their kinds of site, and an interstitial lies beside its partner or on an atom beside it. A binding energy is the separate parts' energy less the pair's, so it's positive where they attract. At a fixed charge the parts share it in the cheapest way that their counted states allow, which may leave a hole (h⁺) or an electron (e⁻) to the crystal. At a given Fermi level each has its own stable charge, and electrons come and go at that level. A neutral defect is the lowest of its neutral state and its charged ones with their carriers given to the crystal, at the band's edge or self-trapped. Each charge has the lowest sites, shape and spin that were found for it, so a level may join states on unlike sites. Levels are thermodynamic. Stable charges, structures and unlabelled values are HSE06's. A level at or just beyond an edge is of a localised state, and may lie inside the real gap, above all where HSE06's is too narrow. Another functional's values are for the same charges, from its own valence band, and may lie outside its own gap. They're left out where no such state was obtained in it, or its lowest isn't counted. A state isn't counted if a carrier has over 30% of its weight spread on the far half of the atoms, so shallow, hydrogen-like levels are missing, and such a donor or acceptor shows as charged across the gap. Nor is one in which the host breaks down at an extreme charge, by joining its anions with more holes than the parts bring or by further atoms leaving their sites, though most that have a milder charge's shape do count, as do most pairs with v_O at +2. Such states weren't searched in full. A state's energy is its cell's less the perfect cell's, with its electrons exchanged at the valence band's top and no reservoir for its atoms. Its nearest atoms are in Å from its middle. An atom's moment is the spin in its share of the cell, which can be a neighbour's dangling bond's. A small v is a vacancy.", "notes_with_values_in_HSE06_unless_they_name_another_method": ["Some of these results are doubtful; see the notes after them."], "band_gap_eV": {"HSE06": 1.14, "r2SCAN": 0.77}, "binding_energies": {"at_fixed_charge": [{"reaction": "P_Si(+1) + Si_i(0) → P_Si–Si_i(+1)", "binding_eV": {"HSE06": 0.68, "r2SCAN": 0.71, "r2SCAN_in_the_large_cell": 0.71}}, {"reaction": "P_Si(+1) + Si_i(-1) → P_Si–Si_i(0)", "binding_eV": {"HSE06": 1.29, "r2SCAN": 1.24, "r2SCAN_in_the_large_cell": 1.22}}, {"reaction": "P_Si(+1) + Si_i(-1) + e⁻ → P_Si–Si_i(-1)", "binding_eV": {"HSE06": 1.71}}], "by_fermi_level_in_HSE06": [{"fermi_level": "the valence band's top", "reaction": "P_Si(+1) + Si_i(+2) + 2 e⁻ → P_Si–Si_i(+1)", "binding_eV": {"HSE06": -0.63}}, {"fermi_level": "mid-gap", "reaction": "P_Si(+1) + Si_i(+2) + 3 e⁻ → P_Si–Si_i(0)", "binding_eV": {"HSE06": 0.59}}, {"fermi_level": "the conduction band's bottom", "reaction": "P_Si(+1) + Si_i(-1) + e⁻ → P_Si–Si_i(-1)", "binding_eV": {"HSE06": 1.71}}], "between_neutral_defects_in_HSE06": {"binding_eV": {"HSE06": 1.33}, "with_their_carriers_in_the_crystal": ["P_Si(+1)"]}}, "stable_charges_in_HSE06": [1, 0, -1], "charge_transition_levels": [{"transition": "(+1/0)", "above_valence_band_eV": {"HSE06": 0.5, "r2SCAN": 0.3, "r2SCAN_in_the_large_cell": 0.29}, "below_conduction_band_in_HSE06_eV": 0.65}, {"transition": "(0/-1)", "above_valence_band_eV": {"HSE06": 0.72, "r2SCAN": 0.47, "r2SCAN_in_the_large_cell": 0.45}, "below_conduction_band_in_HSE06_eV": 0.43}], "levels_at_or_just_beyond_an_edge_in_HSE06": [{"transition": "(+3/+1)", "above_valence_band_eV": {"HSE06": -0.07, "r2SCAN": -0.29, "r2SCAN_in_the_large_cell": -0.3}, "below_conduction_band_in_HSE06_eV": 1.22}], "parts_alone": {"P_Si": {"stable_charges_in_HSE06": [1], "charge_transition_levels": []}, "Si_i": {"stable_charges_in_HSE06": [2, 0, -1], "charge_transition_levels": [{"transition": "(+2/0)", "above_valence_band_eV": {"HSE06": 0.66, "r2SCAN": 0.44, "r2SCAN_in_the_large_cell": 0.44}, "below_conduction_band_in_HSE06_eV": 0.49}, {"transition": "(0/-1)", "above_valence_band_eV": {"HSE06": 1.1, "r2SCAN": 0.83, "r2SCAN_in_the_large_cell": 0.8}, "below_conduction_band_in_HSE06_eV": 0.04}], "levels_of_metastable_charges_between": [{"transition": "(+2/+1)", "above_valence_band_eV": {"HSE06": 0.69, "r2SCAN": 0.42, "r2SCAN_in_the_large_cell": 0.42}, "below_conduction_band_in_HSE06_eV": 0.45}, {"transition": "(+1/0)", "above_valence_band_eV": {"HSE06": 0.62, "r2SCAN": 0.46, "r2SCAN_in_the_large_cell": 0.45}, "below_conduction_band_in_HSE06_eV": 0.53}]}}, "states": [{"method": "HSE06, with r²SCAN's change to the finer mesh in its energy", "charge": 3, "stable_for_fermi_levels_eV": null, "net_spin_μB": 0, "structure": "One P lies on a 4-fold site of Si, with 5 Si at 2.34 to 2.99 Å. One Si lies between the sites, with 9 Si at 2.40 to 2.79 Å and 1 P at 2.99 Å. Those two atoms are 2.99 Å apart.", "energy_eV": {"HSE06": -753.16}, "of_which_Kumagai_Oba_correction_eV": 1.056}, {"method": "HSE06, with r²SCAN's change to the finer mesh in its energy", "charge": 2, "stable_for_fermi_levels_eV": null, "net_spin_μB": 1, "structure": "One Si lies between the sites, with 9 Si at 2.40 to 3.09 Å. One P lies on a 4-fold site of Si, with 4 Si at 2.33 to 2.37 Å. Those two atoms are 3.18 Å apart. Its largest moments, in μB, are 0.27 on Si.", "energy_eV": {"HSE06": -752.937}, "of_which_Kumagai_Oba_correction_eV": 0.507}, {"method": "HSE06, with r²SCAN's change to the finer mesh in its energy", "charge": 1, "stable_for_fermi_levels_eV": [0.0, 0.5], "net_spin_μB": 0, "structure": "One P lies between the sites, with 3 Si at 2.13 to 2.26 Å. Of the host's other atoms, these have drawn apart: Si–Si from 2.36 to 3.11 Å and Si–Si from 2.36 to 3.10 Å.", "energy_eV": {"HSE06": -753.307}, "of_which_Kumagai_Oba_correction_eV": 0.152, "nearest_atoms": ["P 0.00 0.00 0.00", "Si -0.52 -0.51 -2.01", "Si 0.86 -2.07 0.30", "Si -2.07 0.86 0.30", "Si 2.25 -0.59 1.53", "Si -0.59 2.26 1.52", "Si 0.80 0.80 2.80", "Si 2.12 2.12 -1.32", "Si 0.93 0.94 -3.00"], "next_state_found": {"method": "HSE06, with r²SCAN's change to the finer mesh in its energy", "higher_by_eV": {"HSE06": 0.06}, "net_spin_μB": 0, "structure": "One P lies between the sites, with 6 Si at 2.37 to 2.38 Å."}}, {"method": "HSE06, with r²SCAN's change to the finer mesh in its energy", "charge": 0, "stable_for_fermi_levels_eV": [0.5, 0.72], "net_spin_μB": 1, "structure": "One P lies between the sites, with 3 Si at 2.16 to 2.25 Å. Of the host's other atoms, these have drawn apart: Si–Si from 2.36 to 3.54 Å. Its largest moments, in μB, are 0.45 on Si.", "energy_eV": {"HSE06": -752.81}, "of_which_Kumagai_Oba_correction_eV": 0, "nearest_atoms": ["P 0.00 0.00 0.00", "Si -0.86 0.14 1.98", "Si 0.88 1.98 -0.49", "Si -1.99 -0.92 -0.51", "Si 2.26 0.53 -1.71", "Si -0.57 -2.33 -1.73", "Si 0.92 -1.02 2.84", "Si 0.82 -0.87 -2.98", "Si 2.11 -2.17 1.15"], "next_state_found": {"method": "HSE06", "higher_by_eV": {"HSE06": 0.49}, "net_spin_μB": 1, "structure": "One P lies 0.58 Å from a 4-fold site of Si, with 4 Si at 2.22 to 2.34 Å. One Si lies between the sites, with 1 P at 2.22 Å and 4 Si at 2.24 to 2.85 Å. Those two atoms are 2.22 Å apart. Its largest moments, in μB, are 0.35 on Si."}}, {"method": "HSE06, with r²SCAN's change to the finer mesh in its energy", "charge": -1, "stable_for_fermi_levels_eV": [0.72, 1.14], "net_spin_μB": 0, "structure": "One P lies between the sites, with 4 Si at 2.16 to 2.59 Å. Of the host's other atoms, these have drawn apart: Si–Si from 2.36 to 3.60 Å.", "energy_eV": {"HSE06": -752.094}, "of_which_Kumagai_Oba_correction_eV": 0.05, "nearest_atoms": ["P 0.00 0.00 0.00", "Si 1.03 -1.89 0.20", "Si -1.02 0.20 -1.89", "Si -2.20 1.35 -0.22", "Si 2.20 -0.22 1.35", "Si 0.70 1.18 2.54", "Si -0.70 2.54 1.18"], "next_state_found": {"method": "HSE06, with r²SCAN's change to the finer mesh in its energy", "higher_by_eV": {"HSE06": 0.17}, "net_spin_μB": 0, "structure": "One Si lies between the sites, with 1 P at 2.22 Å and 4 Si at 2.30 to 2.92 Å. One P lies between the sites, with 3 Si at 2.22 to 2.23 Å. A 4-fold site of Si is empty, 1.23 Å from the Si and 1.26 Å from the P. Those two atoms are 2.22 Å apart."}}], "search": {"charges_tried": [-3, -2, -1, 0, 1, 2, 3, 4, 5], "r2SCAN_relaxations_in_the_small_cell": 526, "r2SCAN_relaxations_in_the_main_cell": 46, "HSE06_relaxations": 22}, "host_crystal": {"lattice": "relaxed in r²SCAN", "primitive_cell_Å": ["0.0000 2.7221 -2.7221", "-2.7221 -2.7221 0.0000", "0.0000 2.7221 2.7221"], "atoms_Å": ["Si -2.0415 0.6805 -2.0416", "Si -0.6805 2.0416 2.0416"], "static_permittivity_in_r2SCAN_xx_yy_zz": [11.7, 11.7, 11.7], "supercells": {"small": {"atoms": 64, "nearest_image_Å": 10.9}, "main": {"atoms": 216, "nearest_image_Å": 16.3, "matrix": [[-3, -6, -3], [-3, 0, 3], [-3, 0, -3]], "k_point": [0.23, -0.23, -0.25]}, "large": {"atoms": 512, "nearest_image_Å": 21.8}}}, "notes_on_the_results": {"notes_with_values_in_HSE06_unless_they_name_another_method": ["P_Si–Si_i(+3) has more of the host's atoms off their sites than at +1, so its further carriers may be held by the rearranged host as much as by the defect.", "P_Si–Si_i(+1) is simply an interstitial P, since the Si has taken the site back, so its binding is the gain from that exchange.", "P_Si–Si_i(0) is simply an interstitial P, since the Si has taken the site back, so its binding is the gain from that exchange.", "P_Si–Si_i(-1) is simply an interstitial P, since the Si has taken the site back, so its binding is the gain from that exchange."]}, "run_times": ["search of many r²SCAN relaxations, four at a time, in the small cell, 14 runs (64 to 65 atoms): 602 to 1,497 s each on 16 vCPUs (AMD EPYC).", "r²SCAN relaxation, in the main cell, 47 runs: 70 to 568 s each on 8 vCPUs (AMD EPYC, Intel Xeon).", "HSE06 band edges, in the primitive cell (2 atoms): 7 s on 32 vCPUs (AMD EPYC).", "r²SCAN band edges, in the primitive cell, 2 runs (2 atoms): 6 to 14 s each on 32 vCPUs (AMD EPYC).", "HSE06 relaxation, in the main cell, 23 runs: 7 to 25 s each on one H100.", "r²SCAN single point, in the main cell on 2×2×2 k-points, 30 runs: 82 to 330 s each on 16 vCPUs (AMD EPYC, Intel Xeon).", "r²SCAN single point, in the main cell, 12 runs: 55 to 261 s each on 8 vCPUs (AMD EPYC, Intel Xeon).", "r²SCAN relaxation, in the large cell: 113 s on 32 vCPUs (AMD EPYC).", "r²SCAN relaxation, in the large cell, 4 runs: 8 to 19 s each on one H100."]}